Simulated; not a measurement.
{"formula": "Cu11Ga9", "space_group": "C2/m", "property": "electric field gradients and quadrupole couplings", "method": {"name": "r²SCAN", "program": "dft", "known_error": "In our tests on 74 crystals, 83 quadrupole couplings of various elements lay typically 10% from the measured ones, and within 25% four times in five, though small ones can be far off."}, "notes": ["The gradients are for atoms at rest. Vzz is the tensor's principal value of largest size. A coupling is the size of eQVzz/h, for the isotope's tabulated quadrupole moment Q (Stone, IAEA, INDC(NDS)-0833, 2021). A site's number counts its element's sites in the structure's order."], "caution": "Some of these results are doubtful; see the notes after them.", "structure": {"cell": {"a": 11.936, "b": 4.055, "c": 12.041, "beta": 110.17}, "sites": [["Cu", "2a", 0, 0, 0], ["Cu", "4i", 0.027, 0, 0.6362], ["Cu", "4i", 0.1146, 0, 0.869], ["Cu", "4i", 0.2511, 0, 0.7495], ["Cu", "4i", 0.3896, 0, 0.6342], ["Cu", "4i", 0.476, 0, 0.8663], ["Ga", "2d", 0, 0.5, 0.5], ["Ga", "4i", 0.1221, 0, 0.2378], ["Ga", "4i", 0.177, 0, 0.5178], ["Ga", "4i", 0.3286, 0, 0.9806], ["Ga", "4i", 0.3679, 0, 0.248]], "relaxed_in": "r²SCAN", "starting_structure": "a guess, made by putting other elements into another crystal's structure, and relaxing or resizing it with learned potentials"}, "values": {"sites": {"Cu1": {"Vzz_1e21_V_per_m2": 4.0, "asymmetry": 0.89, "Vzz_axis": "at 74° to its shortest bond (to Cu)", "isotope": "63Cu", "quadrupole_coupling_size_MHz": 21.3, "highest_NQR_line_MHz": 11.9}, "Cu2": {"Vzz_1e21_V_per_m2": -1.3, "asymmetry": 0.78, "Vzz_axis": "towards a neighbouring Cu", "isotope": "63Cu", "quadrupole_coupling_size_MHz": 6.93, "highest_NQR_line_MHz": 3.8}, "Cu3": {"Vzz_1e21_V_per_m2": -2.83, "asymmetry": 0.03, "Vzz_axis": "towards a neighbouring Cu", "isotope": "63Cu", "quadrupole_coupling_size_MHz": 15.1, "highest_NQR_line_MHz": 7.54}, "Cu4": {"Vzz_1e21_V_per_m2": -2.98, "asymmetry": 0.33, "Vzz_axis": "at 55° to its shortest bond (to Ga)", "isotope": "63Cu", "quadrupole_coupling_size_MHz": 15.9, "highest_NQR_line_MHz": 8.07}, "Cu5": {"Vzz_1e21_V_per_m2": -1.1, "asymmetry": 0.33, "Vzz_axis": "along its bonds to Cu and Ga", "isotope": "63Cu", "quadrupole_coupling_size_MHz": 5.83, "highest_NQR_line_MHz": 2.97}, "Cu6": {"Vzz_1e21_V_per_m2": -1.44, "asymmetry": 0.91, "Vzz_axis": "along b", "isotope": "63Cu", "quadrupole_coupling_size_MHz": 7.64, "highest_NQR_line_MHz": 4.31}, "Ga1": {"Vzz_1e21_V_per_m2": 7.82, "asymmetry": 0.92, "isotope": "69Ga", "quadrupole_coupling_size_MHz": 32.3, "highest_NQR_line_MHz": 18.3}, "Ga2": {"Vzz_1e21_V_per_m2": -6.63, "asymmetry": 0.72, "isotope": "69Ga", "quadrupole_coupling_size_MHz": 27.4, "highest_NQR_line_MHz": 14.8}, "Ga3": {"Vzz_1e21_V_per_m2": -5.81, "asymmetry": 0.41, "isotope": "69Ga", "quadrupole_coupling_size_MHz": 24.0, "highest_NQR_line_MHz": 12.4}, "Ga4": {"Vzz_1e21_V_per_m2": -7.25, "asymmetry": 0.27, "isotope": "69Ga", "quadrupole_coupling_size_MHz": 30.0, "highest_NQR_line_MHz": 15.2}, "Ga5": {"Vzz_1e21_V_per_m2": -7.65, "asymmetry": 0.72, "isotope": "69Ga", "quadrupole_coupling_size_MHz": 31.6, "highest_NQR_line_MHz": 17.1}}}, "ground_state": {"method": "r²SCAN", "program": "dft", "energy_above_hull_meV_per_atom": 5, "magnetic_order": "none"}, "notes_on_the_results": {"notes": ["At Cu6, a coarser mesh of k-points changes the gradient by 6%.", "By Löwdin's projections, Cu1's d orbitals hold 9.76 electrons, and dxy + dx²−y² − (dxz + dyz)/2 − dz² is −0.02, with z along the axis of Vzz; Cu3's d orbitals hold 9.71 electrons, and dxy + dx²−y² − (dxz + dyz)/2 − dz² is −0.01, with z along the axis of Vzz; Cu4's d orbitals hold 9.70 electrons, and dxy + dx²−y² − (dxz + dyz)/2 − dz² is −0.01, with z along the axis of Vzz. These counts move charge from anions to cations, so they compare only between sites with like neighbours, and to about 0.03 electron. A positive imbalance makes Vzz more positive, but uneven p orbitals, which aren't counted, often outweigh it.", "At Ga1, Ga2, Ga3, Ga4 and Ga5, a coarser mesh of k-points may change the gradient by up to a quarter, or by 0.04 × 10²¹ V/m² where it is small.", "Where the asymmetry is near 1, Vzz's sign and axis say little."]}, "run_times": {"this_property": ["r²SCAN single point with electric field gradients, 2 runs (20 atoms): 47 s (400 k-points) and 1.8 min (800 k-points) on 16 vCPUs (Intel Xeon).", "r²SCAN single point (20 atoms, 400 k-points): 79 s on 16 vCPUs (Intel Xeon).", "Together these used 62 vCPU-minutes."]}}